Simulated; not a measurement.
{"formula": "Ca2Zn3Al5", "space_group": "P-4m2", "property": "optical response and colour of a metal", "method": {"name": "r²SCAN", "program": "dft", "known_error": "In our tests on 21 metals, its reflectance near 633 nm missed the measured one by 4 percentage points in the median, but by 19 to 28 in copper, TiN and AuAl₂, and in an earlier test by 38 in VN."}, "notes": ["The spectrum is that of independent particles, without local fields or spin–orbit coupling. The free electrons' damping isn't calculated, but taken as 0.1 eV. The transitions between bands are smeared by 0.1 eV, and their lifetimes, which would smooth peaks and dips, are left out.", "A reflectance is a flat surface's at normal incidence, and the colour is that of its mirror reflection in daylight. They and ε are means over polarisations. The film is free-standing and has that mean ε, and the sunlight is AM1.5G. The sphere is far smaller than the wavelength, and a value for a range is a mean over photon energy. The dip is the lowest clear local minimum from 390 to 750 nm, and its place is only rough.", "The lowest plasmon is taken as the first energy at which ε₁ rises through zero with an ε₂ under 2, or under 5 if that zero is sharp. The strongest peak of energy loss can lie far higher. Over 8 eV ε₁ often grazes zero, so the plasmon can be many eV wide, and another zero could have counted. Its energy hasn't been tested against measurement."], "values": {"unscreened_plasma_energy_of_free_electrons_eV": 4.83, "least_unscreened_plasma_energy_over_polarisations_eV": 2.62, "polarisation_of_plasmon_and_onset": "across c", "lowest_plasmon_eV": 13.24, "interband_onset_eV": null, "reflectance_percent": {"450 nm": 64, "550 nm": 60, "633 nm": 63, "650 nm": 62}, "permittivity_at_633_nm": {"ε1": -3.0, "ε2": 34}, "dip_in_reflectance": {"wavelength_nm": 520, "reflectance_percent": 59}, "interband_ε2": {"0.5 eV": 23, "0.75 eV": 32, "1 eV": 35, "1.25 eV": 22, "1.5 eV": 25, "2 eV": 32, "3 eV": 19, "5 eV": 4.5}, "plasmonic_quality_−ε1/ε2_at_633_nm": 0.09, "colour_CIELAB": {"L*": 82, "a*": 3, "b*": -2, "C*": 4}, "sunlight_absorbed_by_an_opaque_piece_percent": 37, "daylight_through_a_10_nm_film_percent": 16, "width_of_hyperbolic_range_eV": 0.13, "absorption_of_a_small_sphere_in_water_um2_per_um3": {"400 to 700 nm": 11, "700 to 1350 nm": 4.9}, "mean_interband_ε2_from_800_to_2500_nm": 28}, "structure": {"cell": {"a": 4.146, "c": 11.424}, "sites": [["Ca", "2g", 0, 0.5, 0.2363], ["Zn", "1a", 0, 0, 0], ["Zn", "2g", 0, 0.5, 0.8661], ["Al", "1b", 0.5, 0.5, 0], ["Al", "1c", 0.5, 0.5, 0.5], ["Al", "1d", 0, 0, 0.5], ["Al", "2g", 0, 0.5, 0.6473]], "relaxed_in": "r²SCAN", "starting_structure": "a calculated one from the Alexandria database"}, "ground_state": {"method": "r²SCAN", "program": "dft", "energy_above_hull_meV_per_atom": 46, "magnetic_order": "none"}, "notes_on_the_results": {"notes": ["The free electrons' plasma energy is 4.83 eV (5.6 across c and 2.6 along c). The plasmon is given for light polarised across c, where the crystal conducts best. That polarisation's ε₁ first rises through zero at 1.41 eV, but with an ε₂ of 17 that is too damped to count as a plasmon. The lowest zero that is sharp, or has little loss, is the plasmon at 13.24 eV.", "Up to 8 eV, the mean ε₂ of the transitions between bands has local peaks of 39 at 0.9 eV and 35 at 1.9 eV. For light polarised across c, the ε₂ of the transitions between bands is already over 1 at 0.3 eV, the lowest energy that is looked at, so no onset is given. A clear window, in which it stays under 1 just above the plasmon, is looked for only where the plasmon lies under 5 eV.", "Between 0.5 and 5 eV, a small sphere of it in water absorbs with its most prominent peak at 1.36 eV, where its cross-section for each volume is 6.8 μm² per μm³ and ε is −2.4 + 17i for the polarisation that absorbs most. By 5 eV that cross-section has risen further, to 87. The sphere's plasmon needs ε₁ near −3.5 and a small ε₂.", "From 0.59 eV to 0.72 eV the crystal is hyperbolic: ε₁ is negative for one polarisation and positive for another, and in both larger in size than ε₂. The loss matters least at 0.64 eV, where ε is −50 + 33i across c and 37 + 32i along c. Its lower end is set by the positive ε₁, and just beyond it ε is 29 + 30i along c. Its upper end is set by the positive ε₁, and just beyond it ε is 43 + 44i along c.", "The remaining notes are on the crystal's structure and ground state.", "Another structure of this formula, one from Alexandria in space group Ibam, lies 27 meV per atom below the crystal."]}, "run_times": {"this_property": ["r²SCAN single point with independent-particle optics (10 atoms, 324 k-points, 162-point k-mesh for the optics, 104 bands, k·p interpolation between the k-points): 54 s on 4 vCPUs (AMD EPYC)."]}}